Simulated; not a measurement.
{"formula": "IrTe6Cl3", "space_group": "R-3c", "property": "band gap under pressure", "method": {"name": "r²SCAN+rVV10, from cells of slightly less and more volume with the shape and atoms relaxed, at 0 K", "program": "dft", "known_error": "In our tests of r²SCAN on nine mostly stiff crystals without moments, the gap's dE/d ln V was on average 1.0 eV from the measured one and its dE/dP 7 meV per GPa, though a soft crystal's error per GPa can be many times that."}, "notes": ["Its molecules, chains or layers are only weakly bound to one another, so the modulus, and any slope per GPa, is rough.", "The slopes leave out spin–orbit coupling, which can change them.", "The remaining notes are on the crystal's structure and ground state.", "In our tests on compounds of Rh, Ir, Pd, Pt or Au with oxygen or a halogen, the gap in r²SCAN+rVV10 was typically 30 to 50% narrower than HSE06's, which may itself be too wide.", "With spin–orbit coupling a gap in r²SCAN+rVV10 is usually too narrow, so it needn't be nearer the real one than the gap without."], "caution": "Some of these results are doubtful; see the notes after them.", "structure": {"cell": {"a": 14.407, "c": 9.726}, "sites": [["Ir", "6a", 0, 0, 0.25], ["Te", "36f", 0.0785, 0.1762, 0.0949], ["Cl", "18e", 0.7312, 0, 0.25]], "relaxed_in": "r²SCAN+rVV10", "starting_structure": "a calculated one from the Materials Project"}, "values": {"gap_slope_with_pressure_meV_per_GPa": -79.0, "gap_slope_with_log_volume_eV": 1.98, "least_direct_gap_slope_with_log_volume_eV": null, "hydrostatic_bulk_modulus_GPa": 25.1}, "ground_state": {"method": "r²SCAN+rVV10", "program": "dft", "energy_above_hull_meV_per_atom": 0, "band_gap_eV": 1.27, "band_gap_with_spin_orbit_eV": 0.93, "magnetic_order": "none"}, "notes_on_the_results": {"notes": ["With 2% less and more volume (steps of 0.02 in ln V), and the shape and atoms relaxed, the pressure changes by +0.55 and −0.46 GPa, which is a bulk modulus of 25.1 GPa. Each 1% of volume changes a by 0.39% and c by 0.21%.", "The r²SCAN+rVV10 gap changes by −41 meV when squeezed and by +38 meV when stretched, so dE/d ln V is 1.98 eV and dE/dP is −79.0 meV per GPa.", "The least direct gap changes by −36 meV when squeezed and by +14 meV when stretched. Those make no single slope. The squeezed side alone gives a dE/d ln V of 1.79 eV and the stretched side 0.69, and neither counts as a result.", "The remaining notes are on the crystal's structure and ground state.", "The ground state's band edges weren't searched for again with spin–orbit coupling, so its gap with that may be too wide."]}, "run_times": {"this_property": ["r²SCAN+rVV10 relaxation in a fixed cell, 7 runs (20 atoms, 80 k-points): from 10 s (1 step) to 26 s (5 steps) on 16 vCPUs (AMD EPYC), summing to 2.2 min.", "r²SCAN+rVV10 single point with band energies, 3 runs (20 atoms, 3×3×3 k-mesh): from 7 s to 10 s (both of those: bands at 16 k-points) on 16 vCPUs (AMD EPYC), summing to 26 s.", "Together these used 42 vCPU-minutes."]}}